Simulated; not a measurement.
{"formula": "Ca2CoIrN2", "space_group": "Pmmm", "property": "plasma frequency and Fermi velocity", "method": {"name": "r²SCAN", "program": "The DFT code and BoltzTraP2 26.3.1", "known_error": "In our tests on 28 metals, its plasma frequencies missed the measured ones by 13% in the median and were mostly too high, most of all in the magnets Fe and FeSn, at 1.7 and 2.6 times the measured."}, "notes": ["These are the figures of the magnetic order that is given, and can change much with that order.", "The remaining notes are on the crystal's structure and ground state.", "r²SCAN can give a metal moments that are too large, or that the real one lacks, and can choose the wrong order."], "caution": "Some of these results are doubtful; see the notes after them.", "values": {"plasma_frequency_eV": null, "rms_fermi_velocity_1e5_m_per_s": null, "resistivity_times_mean_free_path_1e-16_ohm_m2": null}, "structure": {"cell": {"a": 3.564, "b": 3.71, "c": 7.14}, "sites": [["Ca", "2q", 0, 0, 0.2455], ["Co", "1f", 0.5, 0.5, 0], ["Ir", "1h", 0.5, 0.5, 0.5], ["N", "1d", 0.5, 0, 0.5], ["N", "1e", 0, 0.5, 0]], "relaxed_in": "r²SCAN", "starting_structure": "a calculated one from the Open Quantum Materials Database"}, "ground_state": {"method": "r²SCAN", "program": "dft", "energy_above_hull_meV_per_atom": 1, "magnetic_order": "antiferromagnetic"}, "notes_on_the_results": {"notes": ["The sums over the Fermi surface are at 300 K, without spin–orbit coupling. The plasma frequency is Drude's, unscreened. All electrons are taken to have one mean free path λ, which isn't calculated. Correlations that make electrons heavier are left out. The figures below failed a check, so they are only a guide, and aren't given as values.", "The plasma frequency is 4.67 eV along b, 1.65 along a and 1.24 along c, with a root mean square of 2.95. The root-mean-square velocity is 5.94 × 10⁵ m/s. On their own k-mesh, these sums have 0.15 states per eV and atom at the Fermi level.", "The resistivity times λ is 17.5 × 10⁻¹⁶ Ω m² along b, 111 along a and 129 along c, with a harmonic mean of 40.6.", "These figures aren't quite converged: between the two densest k-meshes that were used, the lowest, the middle and the highest plasma frequency differ by 0.06, 0.04 and 0.26 eV, and their root mean square by 5%.", "These figures fail our check of the slopes at some points, where the interpolated ones are about 8% too shallow.", "The remaining notes are on the crystal's structure and ground state.", "Without a U, r²SCAN may turn an insulating nitride with moments into a metal: in our tests HSE06 opened a gap of over 0.3 eV in 12 of 40 such metals.", "Spin–orbit coupling takes the ground state's density of states at the Fermi level from 0.21 to 0.16 per eV per atom."]}, "run_times": {"this_property": ["r²SCAN single point with band energies, 28 runs (12 atoms, 512 k-points, spin-polarised): from 27 s (bands at 79 k-points) to 71 s (bands at 503 k-points) on 16 vCPUs (AMD EPYC), summing to 22 min.", "BoltzTraP2, band interpolation and Boltzmann transport, 4 runs (12 atoms, 10 bands): from 4 s (79 irreducible k-points) to 14 s (1,331 irreducible k-points) on 4 vCPUs (AMD EPYC), summing to 29 s.", "BoltzTraP2, band interpolation and Boltzmann transport, 2 runs (12 atoms, 10 bands): 44 s (3,585 irreducible k-points) and 5.6 min (9,497 irreducible k-points) on 32 vCPUs (Intel Xeon).", "Together these used 9.2 vCPU-hours."]}}